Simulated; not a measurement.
{"material": "amorphous As₂₀Si₉Te₄₁Se₃₀", "family": "infrared chalcogenide glasses", "design": {"base": "Te", "second": "Se", "second_percent": 30, "third": "Si", "third_percent": 9, "fourth": "As", "fourth_percent": 20}, "nominal_atomic_percent": {"As": 20.0, "Se": 30.0, "Si": 9.0, "Te": 41.0}, "method": "One cell of this glass, which learned potentials quenched from the melt and DFT then relaxed. One cell's values scatter about the glass's. The melts were cooled under a load, which was chosen to bring six trial glasses near their measured densities. So fast a quench leaves more disorder than a real glass has, and the composition may really crystallise or unmix. VASP then calculated the cells in r²SCAN+rVV10 at one k-point, without spin. A cell counts as relaxed if no force is over 0.15 eV/Å. A learned potential proposes how the ions follow a strain or a field, and directions in which it slides are pinned. That can leave one cell's modulus a fifth too high. The moduli are Voigt's averages, an upper bound. Neighbours are counted within 0.4 Å of the sum of their covalent radii but not across four-membered rings, and their means are over the atoms. The mean bond length averages each kind of bond's median. The formation energy is from the elements' crystals and molecules, whose runs had their own cutoff and k-meshes, with no correction. The electrons' responses are plain r²SCAN's. The spectrum is of independent electrons on a finer mesh, with the empty bands raised by HSE06's shift. Tauc's line is fitted where α is 100,000 to 400,000 per cm. The index is at 1550 nm, from that spectrum alone. The index leaves out the defects' absorption, below the Tauc gap or under 0.25 eV in r²SCAN. A nearly gapless cell's index can be a fifth from the others'.", "check_against_measurements": {"summary": "Against measurements on chalcogenide films and glasses, this method's mean error, and its root-mean-square error in a change, were: density 3% low and 4% (32 cases, and 1 with no value); Young's modulus 14% low and 20% (32 cases); index 7% high and 11% (18 cases); dielectric constant κ 4% high and 24% (8 cases, and 2 with no value); Tauc gap 22% low and 29% (27 cases). Over amorphous materials of all sorts, they were 1% high and 2% for 50 bond lengths, and 1% high and 13% for 53 coordination numbers. Between like materials the Tauc gap did no better than predicting no change. There were too few cases to judge dielectric constant κ. No formation energy or thermal conductivity was compared.", "properties": {"density": {"bar": "met", "least_change_taken_as_resolved": "10%"}, "Young's modulus": {"bar": "missed, with an error in a change of 20%, against a bar of 13% and 44% for predicting no change", "least_change_taken_as_resolved": "22%"}, "refractive index": {"bar": "missed, with an error in a change of 11%, against a bar of 3.5% and 22% for predicting no change", "least_change_taken_as_resolved": "13%"}, "mean bond length": {"bar": "missed, with an error in a change of 2.7% among films, against a bar of 2% and 22% for predicting no change", "least_change_taken_as_resolved": "4%"}, "mean coordination number": {"bar": "missed, with an error in a change of 13% (15% among films), against a bar of 10% and 69% for predicting no change", "least_change_taken_as_resolved": "17%"}}, "failed": {"Tauc gap, between like materials": "an error in a change of 29%, against a bar of 9% and 24% for predicting no change"}}, "atoms_in_the_cell": {"As": 20, "Se": 30, "Si": 9, "Te": 41}, "density_g_per_cm3": 4.716, "youngs_modulus_gpa": 16.959, "mean_coordination": 2.44, "mean_bond_length_angstrom": 2.541, "formation_energy_ev_per_atom": -0.031, "bulk_modulus_gpa": 14.014, "shear_modulus_gpa": 6.531, "failures": [], "structure_from_the_learned_potential": {"cubic_cell_side_angstrom": 14.831, "positions_angstrom": {"As": [[13.2, 6.385, 3.24], [2.42, 0.984, 1.139], [5.4, 10.858, 0.423], [10.44, 6.07, 8.203], [1.162, 7.31, 11.103], [9.426, 6.863, 12.163], [13.245, 13.309, 2.996], [8.821, 8.933, 10.889], [5.759, 8.438, 12.498], [8.736, 11.365, 6.445], [7.368, 10.557, 1.921], [13.414, 11.009, 5.295], [1.585, 8.874, 3.15], [0.831, 4.744, 8.625], [14.471, 9.888, 13.005], [2.916, 1.653, 12.577], [1.86, 10.224, 14.075], [5.871, 10.327, 5.098], [11.393, 5.648, 1.676], [9.633, 2.073, 8.619]], "Se": [[11.59, 0.61, 8.574], [0.694, 12.28, 5.345], [14.5, 5.142, 6.508], [1.605, 14.744, 3.129], [7.435, 4.692, 4.294], [8.278, 0.932, 7.012], [7.776, 14.769, 10.645], [13.595, 12.162, 12.799], [3.673, 11.21, 4.599], [6.297, 8.854, 3.264], [5.235, 1.026, 12.678], [14.364, 1.271, 5.885], [13.539, 10.606, 7.657], [4.519, 14.623, 1.269], [2.435, 1.793, 10.305], [4.825, 8.386, 6.407], [5.647, 1.308, 4.728], [4.988, 8.497, 14.78], [12.782, 0.747, 2.433], [5.938, 12.987, 7.819], [1.195, 8.415, 5.495], [2.6, 2.752, 6.34], [4.374, 3.405, 2.303], [0.092, 9.472, 10.696], [6.493, 11.775, 13.287], [10.778, 3.562, 2.965], [2.599, 10.763, 8.122], [0.329, 3.47, 3.244], [10.451, 9.754, 6.409], [12.146, 13.121, 5.201]], "Si": [[0.539, 3.301, 5.529], [7.789, 14.055, 8.461], [8.582, 3.815, 2.489], [5.449, 3.569, 4.34], [0.651, 11.819, 7.586], [2.984, 9.679, 6.14], [5.558, 1.438, 2.437], [14.661, 1.28, 3.611], [5.795, 1.073, 10.48]], "Te": [[9.011, 11.296, 13.332], [13.882, 8.803, 2.319], [0.661, 6.584, 0.173], [10.572, 3.827, 6.845], [10.261, 4.858, 10.589], [0.45, 13.708, 9.246], [14.102, 1.479, 11.742], [1.806, 4.236, 13.879], [11.227, 9.161, 9.884], [9.611, 13.251, 0.43], [8.318, 7.908, 0.357], [10.458, 9.485, 3.687], [3.891, 9.572, 11.039], [7.869, 1.616, 1.458], [8.101, 5.096, 0.33], [6.699, 12.68, 3.367], [13.048, 2.556, 9.416], [7.957, 6.439, 7.483], [13.918, 5.746, 10.359], [12.759, 4.508, 14.471], [4.117, 14.746, 8.99], [4.647, 6.095, 11.828], [10.59, 2.909, 13.718], [11.882, 0.547, 13.076], [7.263, 4.778, 11.174], [2.238, 6.432, 2.45], [9.37, 12.886, 4.302], [1.549, 14.409, 13.877], [10.993, 6.917, 4.57], [3.959, 4.893, 5.889], [13.063, 12.474, 10.375], [6.056, 3.284, 9.242], [4.458, 4.846, 14.29], [7.119, 8.66, 8.943], [12.024, 12.03, 1.086], [0.903, 11.785, 1.051], [11.741, 8.09, 12.437], [9.766, 12.513, 8.543], [2.277, 6.974, 8.752], [3.131, 11.883, 12.469], [10.94, 8.583, 0.799]]}}, "structure_relaxed_by_dft": {"cubic_cell_side_angstrom": 14.878, "positions_angstrom": {"As": [[13.202, 6.434, 3.218], [2.43, 0.994, 1.084], [5.214, 10.906, 0.546], [10.618, 6.152, 8.383], [0.984, 7.461, 11.042], [9.814, 6.545, 12.411], [13.252, 13.182, 2.997], [9.056, 8.733, 11.424], [5.746, 8.607, 12.645], [8.732, 11.436, 6.461], [7.282, 10.592, 1.928], [13.275, 10.886, 5.391], [1.599, 8.864, 3.214], [0.949, 4.865, 8.412], [14.409, 10.036, 13.024], [3.025, 1.756, 12.598], [1.819, 10.22, 13.979], [5.883, 10.528, 5.235], [11.411, 5.716, 1.641], [9.753, 2.177, 8.543]], "Se": [[11.72, 0.728, 8.406], [0.586, 12.082, 5.304], [14.595, 5.183, 6.297], [1.498, 14.715, 2.989], [7.499, 4.474, 4.503], [8.333, 1.05, 6.963], [7.888, 0.025, 10.616], [13.77, 12.383, 12.827], [3.628, 11.267, 4.647], [6.461, 8.951, 3.497], [5.327, 1.015, 12.687], [14.264, 1.287, 5.689], [13.529, 10.476, 7.734], [4.52, 14.642, 1.201], [2.567, 1.884, 10.317], [4.959, 8.635, 6.673], [5.578, 1.134, 4.736], [4.753, 8.579, 14.86], [12.711, 0.52, 2.292], [6.05, 13.123, 7.803], [1.385, 8.299, 5.577], [2.469, 2.593, 6.144], [4.515, 3.347, 2.314], [14.825, 9.645, 10.682], [6.348, 11.849, 13.466], [10.811, 3.684, 2.966], [2.525, 10.921, 8.185], [0.204, 3.406, 3.006], [10.422, 9.776, 6.369], [12.134, 13.082, 5.186]], "Si": [[0.466, 3.288, 5.31], [7.888, 14.208, 8.423], [8.564, 3.753, 2.595], [5.474, 3.41, 4.406], [0.52, 11.793, 7.572], [3.022, 9.76, 6.258], [5.602, 1.331, 2.445], [14.593, 1.215, 3.421], [5.889, 1.144, 10.485]], "Te": [[8.848, 11.303, 13.422], [13.959, 8.867, 2.243], [0.654, 6.662, 0.215], [10.625, 4.023, 6.828], [10.402, 4.66, 10.629], [0.258, 13.81, 9.087], [14.202, 1.711, 11.617], [1.763, 4.323, 13.954], [11.443, 9.333, 10.555], [9.777, 13.273, 0.356], [7.983, 7.745, 0.548], [10.495, 9.557, 3.633], [3.968, 9.678, 11.019], [8.005, 1.459, 1.66], [7.986, 4.982, 0.441], [6.664, 12.73, 3.34], [13.244, 2.649, 9.159], [8.137, 6.591, 7.697], [13.997, 5.832, 10.081], [12.784, 4.599, 14.481], [4.198, 0.02, 8.989], [4.812, 6.176, 11.939], [10.611, 2.984, 13.696], [11.945, 0.722, 12.772], [7.388, 4.871, 11.27], [2.087, 6.366, 2.589], [9.343, 12.878, 4.288], [1.579, 14.581, 13.795], [11.181, 7.071, 4.742], [4.006, 4.648, 6.016], [12.97, 12.825, 10.488], [6.148, 3.397, 9.336], [4.414, 4.912, 14.368], [7.414, 8.704, 9.381], [11.845, 11.682, 1.254], [0.857, 11.627, 1.031], [12.283, 7.51, 12.578], [9.9, 12.659, 8.438], [2.388, 7.054, 8.865], [3.054, 11.963, 12.406], [10.626, 8.648, 0.733]]}}, "run_times": ["melt and quench on a learned NEP in LAMMPS, and an anneal on PET-MAD-S 1.6, 6 runs (100 atoms): 1,226 to 1,433 s each on 4 vCPUs (AMD EPYC).", "r²SCAN+rVV10 relaxation in VASP, 6 runs (100 atoms): 904 to 2,633 s each on 16 vCPUs (AMD EPYC, Intel Xeon).", "r²SCAN response to a field in VASP, 3 runs (100 atoms): 1,656 to 2,762 s each on 16 vCPUs (AMD EPYC, Intel Xeon).", "r²SCAN+rVV10 force constants in VASP, 3 runs (100 atoms): 679 to 1,022 s each on 16 vCPUs (AMD EPYC).", "r²SCAN+rVV10 elastic constants in VASP, 6 runs (100 atoms): 1,016 to 2,105 s each on 16 vCPUs (AMD EPYC, Intel Xeon).", "HSE06 levels in VASP, 4 runs (100 atoms): 185 to 376 s each on 16 vCPUs (AMD EPYC, Intel Xeon).", "r²SCAN optical spectrum in VASP, 4 runs (100 atoms): 469 to 780 s each on 16 vCPUs (AMD EPYC, Intel Xeon).", "r²SCAN response to a field in VASP, with no result: 118 s on 16 vCPUs (AMD EPYC)."]}